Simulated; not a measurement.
{"formula": "Pd2Pt3B2", "space_group": "C2/m", "property": "optical response and colour of a metal", "method": {"name": "r²SCAN", "program": "dft", "known_error": "In our tests on 21 metals, its reflectance near 633 nm missed the measured one by 4 percentage points in the median, but by 19 to 28 in copper, TiN and AuAl₂, and in an earlier test by 38 in VN."}, "notes": ["The spectrum is that of independent particles, without local fields or spin–orbit coupling. The free electrons' damping isn't calculated, but taken as 0.1 eV. The transitions between bands are smeared by 0.1 eV, and their lifetimes, which would smooth peaks and dips, are left out.", "A reflectance is a flat surface's at normal incidence, and the colour is that of its mirror reflection in daylight. They and ε are means over polarisations. The film is free-standing and has that mean ε, and the sunlight is AM1.5G. The sphere is far smaller than the wavelength, and a value for a range is a mean over photon energy.", "The lowest plasmon is taken as the first energy at which ε₁ rises through zero with an ε₂ under 2, or under 5 if that zero is sharp. The strongest peak of energy loss can lie far higher. Over 8 eV ε₁ often grazes zero, so the plasmon can be many eV wide, and another zero could have counted. Its energy hasn't been tested against measurement."], "values": {"unscreened_plasma_energy_of_free_electrons_eV": 5.12, "least_unscreened_plasma_energy_over_polarisations_eV": 4.7, "polarisation_of_plasmon_and_onset": "in the direction in which the crystal conducts best", "lowest_plasmon_eV": 21.68, "interband_onset_eV": null, "reflectance_percent": {"450 nm": 47, "550 nm": 52, "633 nm": 56, "650 nm": 58}, "permittivity_at_633_nm": {"ε1": -4.4, "ε2": 16}, "interband_ε2": {"0.5 eV": 48, "0.75 eV": 49, "1 eV": 39, "1.25 eV": 25, "1.5 eV": 22, "2 eV": 15, "3 eV": 11, "5 eV": 6.8}, "plasmonic_quality_−ε1/ε2_at_633_nm": 0.27, "colour_CIELAB": {"L*": 78, "a*": 1, "b*": 5, "C*": 5}, "sunlight_absorbed_by_an_opaque_piece_percent": 39, "daylight_through_a_10_nm_film_percent": 29, "width_of_hyperbolic_range_eV": 0.0, "absorption_of_a_small_sphere_in_water_um2_per_um3": {"400 to 700 nm": 20, "700 to 1350 nm": 5.4}, "mean_interband_ε2_from_800_to_2500_nm": 36}, "structure": {"cell": {"a": 9.311, "b": 2.845, "c": 7.326, "beta": 110.24}, "sites": [["Pd", "4i", 0.3187, 0, 0.2075], ["Pt", "2a", 0, 0, 0], ["Pt", "4i", 0.1059, 0, 0.4102], ["B", "4i", 0.3486, 0, 0.7765]], "relaxed_in": "r²SCAN", "starting_structure": "a calculated one from the Alexandria database"}, "ground_state": {"method": "r²SCAN", "program": "dft", "energy_above_hull_meV_per_atom": 63, "magnetic_order": "none"}, "notes_on_the_results": {"notes": ["The free electrons' plasma energy is 5.12 eV (5.6 perpendicular to the bc plane, 5.1 along c and 4.7 along b). The plasmon is given for light polarised in the direction in which the crystal conducts best. That polarisation's ε₁ first rises through zero at 3.38 eV, but with an ε₂ of 8.0 that is too damped to count as a plasmon. The lowest zero that is sharp, or has little loss, is the plasmon at 21.68 eV.", "For light polarised in the direction in which the crystal conducts best, the ε₂ of the transitions between bands is already over 1 at 0.3 eV, the lowest energy that is looked at, so no onset is given. A clear window, in which it stays under 1 just above the plasmon, is looked for only where the plasmon lies under 5 eV.", "At 633 nm, depending on the polarisation, the reflectance runs from 55 to 58%, a contrast of 3 points.", "The absorption of a small sphere of it in water has no strong, clear peak between 0.5 and 5 eV, but rises to 55 μm² per μm³ by 5 eV. The sphere's plasmon needs ε₁ near −3.5 and a small ε₂.", "From 3.17 eV to 5.26 eV, ε₁ is negative for one polarisation and positive for another, and that is the widest of several such stretches. But to count as hyperbolic it has to be larger in size than ε₂ in both, and no such range is 0.05 eV wide. Within that stretch it comes nearest at 4.92 eV, where ε is −1.3 + 7.4i along b and 2.4 + 7.2i nearly perpendicular to the ab plane."]}, "run_times": {"this_property": ["r²SCAN single point with independent-particle optics (7 atoms, 675 k-points, 105 bands, k·p interpolation between the k-points): 5.1 min on 4 vCPUs (Intel Xeon)."]}}